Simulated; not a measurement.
{"formula": "NiRh4ZnIn2", "space_group": "P4/mmm", "property": "Bader charges", "method": {"name": "r²SCAN, with Bader's analysis of the density", "program": "our DFT code", "known_error": "In our tests on over 100 crystals, our DFT code's and VASP's mean charges of an element differed by 0.01 e in the median, and by about 0.3 e at most, in perchlorates, where our DFT code's match a calculation with all the electrons."}, "notes": ["A Bader charge is not an oxidation state: in a salt it's usually smaller, and in an alloy it also counts how the atoms share the space.", "Our own script averages the atoms' charges, and gives any maximum of the density on a bond between two like atoms of a non-metal or metalloid to those atoms.", "Electrons between the atoms, as in an electride, count as an atom's unless the density has a maximum there.", "The remaining notes are on the crystal's structure and ground state.", "r²SCAN can give a metal moments that are too large, or that the real one lacks, and can choose the wrong order."], "structure": {"cell": {"a": 4.368, "c": 6.172}, "sites": [["Ni", "1a", 0, 0, 0], ["Rh", "4i", 0, 0.5, 0.247], ["Zn", "1d", 0.5, 0.5, 0.5], ["In", "1b", 0, 0, 0.5], ["In", "1c", 0.5, 0.5, 0]], "relaxed_in": "r²SCAN", "starting_structure": "a calculated one from the Open Quantum Materials Database"}, "values": {"mean_charges_e": {"Ni": 0.27, "Rh": -0.54, "Zn": 0.46, "In": 0.72}, "mean_basin_volumes_Å3": {"Ni": 11.4, "Rh": 16.9, "Zn": 11.2, "In": 13.8}}, "ground_state": {"method": "r²SCAN", "program": "our DFT code", "energy_above_hull_meV_per_atom": 40, "magnetic_order": "ferromagnetic"}, "run_times": {"this_property": ["Our DFT code, r²SCAN single point with Bader charges (8 atoms, 784 k-points, spin-polarised): 85 s on 4 vCPUs (AMD EPYC)."]}}